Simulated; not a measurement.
{"formula": "AgHgSI", "space_group": "Pmma", "property": "dielectric response", "method": {"name": "r²SCAN perturbation theory for the field, and r²SCAN+rVV10 finite displacements for the vibrations, at 0 K", "program": "dft", "known_error": "In our tests against measurements, in r²SCAN, electronic permittivities over 5, in transition metals' compounds, were typically 16% too high (12 crystals), and static ones under 20 in those compounds were 13% off (10, mostly measured at room temperature)."}, "notes": ["The indices and the reflectance, at normal incidence, hold well below the gap and above the vibrations, and the polarisability is by Clausius and Mossotti's relation. A single permittivity is a mean over directions, and the single index and the reflectance follow from the mean electronic permittivity. The principal indices are listed lowest first, and the birefringence is their spread.", "Tensors have x along a and y in the plane of a and b, and a Born tensor is that of the atom at its site's listed position, with a row for each direction of the field. An element's sites are numbered in the structure's order.", "The listed frequencies are harmonic, at Γ and transverse, with each degenerate set given once. Stability away from Γ wasn't calculated.", "The values leave out spin–orbit coupling.", "The remaining notes are on the crystal's structure and ground state.", "r²SCAN+rVV10 puts Cu's and Ag's filled d levels too high, so such a compound's gap is typically 0.6 to 1.1 eV too narrow, and can close."], "caution": "Some of these results are doubtful; see the notes after them.", "structure": {"cell": {"a": 9.77, "b": 4.659, "c": 10.083}, "sites": [["Ag", "4i", 0.0841, 0, 0.2859], ["Hg", "2b", 0, 0.5, 0], ["Hg", "2f", 0.25, 0.5, 0.7357], ["S", "4j", 0.006, 0.5, 0.7617], ["I", "2e", 0.25, 0, 0.0219], ["I", "2e", 0.25, 0, 0.5149]], "relaxed_in": "r²SCAN+rVV10", "starting_structure": "a measured one from the Crystallography Open Database"}, "values": {"static_permittivity": 12.1, "electronic_permittivity": 6.11, "ionic_permittivity": 6.03, "refractive_index": 2.47, "principal_refractive_indices": [2.392, 2.492, 2.532], "birefringence": 0.14, "reflectance_below_the_gap": 0.18, "electronic_polarisability_Å3_per_formula_unit": 17.3, "static_permittivity_tensor": [[14.6, 0, 0], [0, 10.1, 0], [0, 0, 11.7]], "electronic_permittivity_tensor": [[6.21, 0, 0], [0, 5.72, 0], [0, 0, 6.41]], "born_charges_e": [{"site": "Ag", "mean": 1.19, "tensor": [[1.13, 0, 0.07], [0, 1.02, 0], [0.21, 0, 1.43]]}, {"site": "Hg1", "mean": 2.05, "tensor": [[2.07, 0, -0.51], [0, 1.8, 0], [0.15, 0, 2.28]]}, {"site": "Hg2", "mean": 2.02, "tensor": [[2.38, 0, 0], [0, 1.46, 0], [0, 0, 2.23]]}, {"site": "S", "mean": -1.52, "tensor": [[-1.76, 0, 0.27], [0, -1.08, 0], [0.24, 0, -1.73]]}, {"site": "I1", "mean": -1.85, "tensor": [[-2.12, 0, 0], [0, -1.9, 0], [0, 0, -1.52]]}, {"site": "I2", "mean": -1.57, "tensor": [[-1.08, 0, 0], [0, -1.24, 0], [0, 0, -2.38]]}], "infrared_active_frequencies_cm-1": [17, 24, 38, 45, 48, 53, 54, 63, 66, 68, 69, 75, 85, 85, 100, 125, 248, 303, 318, 326, 334], "permittivity_that_each_adds": [1.12, 0.03, 0.12, 0.01, 0.34, 0.52, 0.0, 0.59, 0.67, 1.06, 0.63, 0.06, 0.01, 0.09, 0.05, 0.36, 0.1, 0.0, 0.02, 0.13, 0.12], "other_optical_frequencies_cm-1": [18, 20, 31, 31, 34, 37, 47, 52, 55, 60, 61, 67, 68, 71, 77, 102, 122, 233, 242, 243, 277, 285, 297, 329], "highest_polar_longitudinal_frequency_cm-1": 344}, "ground_state": {"method": "r²SCAN+rVV10", "program": "dft", "energy_above_hull_meV_per_atom": 0, "magnetic_order": "none"}, "notes_on_the_results": {"notes": ["Of the 6.03 that the ions add to the mean permittivity, 1.12 comes from the vibration at 17 cm⁻¹ (kinetic energy 76% Ag and 14% I), 1.06 from that at 68 cm⁻¹ (57% I and 35% Hg) and 0.67 from that at 66 cm⁻¹ (83% I and 12% Ag). The polar vibrations' mean frequency, weighted by what each adds and taken over inverse squares, is 35 cm⁻¹.", "The lowest optical vibration's kinetic energy is 76% Ag and 14% I, and the highest one's 83% S and 17% Hg.", "The lowest frequency is too near zero to tell whether the crystal would distort, since for such a vibration a real one under 20 cm⁻¹ can't be told from an imaginary one.", "The structure's symmetry forbids piezoelectricity."]}, "run_times": {"this_property": ["r²SCAN+rVV10 finite-difference Γ-point phonons with their ground state (16 atoms, 32 k-points): 1.8 min on 16 vCPUs (AMD EPYC).", "r²SCAN DFPT permittivity and Born charges with their ground state (16 atoms, 32 k-points, further k-points of its own for the field's response): 36 s on 16 vCPUs (AMD EPYC).", "Together these used 38 vCPU-minutes."]}}